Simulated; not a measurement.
{"formula": "Sc2CuAg", "space_group": "Fm-3m", "property": "relaxed structure and formation energy", "method": {"name": "r²SCAN", "program": "dft", "known_error": "On alloys and other crystals with few anions or none in our tests, it missed measured formation enthalpies by 0.05 eV per atom and volumes by 1.5% on average. Its competing phases and elements may have used any of our builds. Put on one zero, their energies agreed within 0.13 meV per atom in nine of ten, but about one magnetic run in fifty ended in another state."}, "notes": ["A learned potential took the relaxation's first steps, and DFT finished it. No distortion of lower symmetry was looked for, except any that an order of spins or orbitals brings, so the crystal may be unstable against one.", "The hull is built from a list of measured and predicted phases of these elements, in the same method. Most of those were relaxed by a learned potential and then loosely by DFT, which in a few left the potential's cell as it was.", "In our tests the cohesive energies of 22 transition metals missed by 0.4 eV per atom on average, and a compound carries its elements' errors in proportion.", "The states at the Fermi level are averaged over about 0.1 eV.", "The formation energy is relative to hcp Sc (ferromagnetic in r²SCAN, unlike the real metal; the moments lower that metal by about 40 meV per Sc atom), fcc Cu and fcc Ag."], "structure": {"cell": {"a": 6.666}, "sites": [["Sc", "8c", 0.25, 0.25, 0.25], ["Cu", "4a", 0, 0, 0], ["Ag", "4b", 0.5, 0.5, 0.5]], "relaxed_in": "r²SCAN", "before_relaxation": {"source": "a calculated one from the Alexandria database", "space_group": "Fm-3m", "cell": {"a": 6.717}, "sites": [["Sc", "8c", 0.25, 0.25, 0.25], ["Cu", "4a", 0, 0, 0], ["Ag", "4b", 0.5, 0.5, 0.5]]}}, "values": {"formation_energy_eV_per_atom": -0.242, "energy_above_hull_meV_per_atom": 25, "cohesive_energy_eV_per_atom": 3.95, "band_gap_eV": 0.0, "states_at_fermi_level_per_eV_per_atom": 0.64, "unenhanced_sommerfeld_coefficient_mJ_per_K2_per_mol_of_atoms": 1.5, "density_g_per_cm3": 5.86, "volume_Å3_per_atom": 18.51, "magnetic_order": "none", "dimensions_of_bonding": 3, "is_polar": false, "nearest_neighbours_Å": {"Sc–Ag": 2.89, "Sc–Cu": 2.89}, "neighbours": {"Sc": "4 Cu at 2.89 Å, 4 Ag at 2.89 Å and 6 Sc at 3.33 Å", "Cu": "8 Sc at 2.89 Å and 6 Ag at 3.33 Å", "Ag": "8 Sc at 2.89 Å and 6 Cu at 3.33 Å"}, "lowest_mixture_of_other_formulas": [{"formula": "ScAg", "space_group": "Pm-3m", "share_of_atoms": 0.5, "formation_energy_eV_per_atom": -0.266, "structure_is_from": "the Materials Project"}, {"formula": "ScCu", "space_group": "Pm-3m", "share_of_atoms": 0.5, "formation_energy_eV_per_atom": -0.27, "structure_is_from": "the Materials Project"}], "energy_above_that_mixture_meV_per_atom": 25}, "notes_on_the_results": {"notes": ["Another structure of this formula, one from Alexandria in space group P4/mmm, lies 24 meV per atom below the crystal. That structure has a formation energy of −0.266 eV per atom and 18.4 Å³ per atom, and is listed with 4 atoms in its primitive cell. On its own mesh of k-points, that structure's gap is zero in r²SCAN.", "The relaxed crystal is itself among the listed phases, one built by analogy.", "No lower state came from starting with parallel or opposed spins."]}, "run_times": {"relaxation_and_ground_state": ["The learned potential PET-MAD, first guess at the structure, which DFT may not use (4 atoms): 12 s on 4 vCPUs (AMD EPYC).", "r²SCAN single point, 11 runs: from 5 s (4 atoms, 5×5×5 k-mesh, spin-polarised) to 26 s (8 atoms, 256 k-points, spin-polarised, light settings) on 4 vCPUs (Intel Xeon), summing to 2.2 min.", "r²SCAN relaxation, 2 runs (4 atoms, 4 steps): 8 s (8×8×8 k-mesh) and 18 s (14×14×14 k-mesh) on 4 vCPUs (Intel Xeon).", "r²SCAN single point with band energies (4 atoms, 9×9×9 k-mesh, bands at 108 k-points): 12 s on 4 vCPUs (Intel Xeon).", "Together these used 12 vCPU-minutes."]}}